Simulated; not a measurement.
{"formula": "Sc12ZnAl3", "space_group": "P4/mmm", "property": "magnetic ordering temperature, exchange couplings and magnons", "method": {"name": "r²SCAN linear response, with a classical Monte Carlo", "program": "The DFT code and UppASD 6.0.2"}, "notes": ["The spins are turned slightly, with all the electrons free to relax, and the energy is mapped on E = −Σ J e·e over pairs of unit vectors, so a positive J favours parallel spins.", "The Curie–Weiss temperature is much rougher than an ordering temperature, and can have the wrong sign where couplings compete.", "A coupling's neighbours are the number of such pairs that an atom of its first site has, on average.", "An element's sites are numbered as they come in the structure.", "The remaining notes are on the crystal's structure and ground state.", "r²SCAN can give a metal moments that are too large, or that the real one lacks, and can choose the wrong order."], "caution": "Some of these results are doubtful; see the notes after them.", "values": {"curie_temperature_K": 194, "mean_field_temperature_K": 328, "curie_weiss_temperature_K": 276, "model_keeps_the_order": true, "magnon_bandwidth_meV": 679, "mean_spins_with_what_they_induce_μB": {"Sc2": 0.6, "Sc3": 0.35, "Sc4": 0.65, "Sc5": 0.63}, "chief_couplings": [{"pair": "Sc3–Sc4", "distance_Å": 3.12, "neighbours": 4, "J_meV": 10.1}, {"pair": "Sc4–Sc4", "distance_Å": 3.13, "neighbours": 4, "J_meV": 12.2}, {"pair": "Sc4–Sc4", "distance_Å": 4.38, "neighbours": 1, "J_meV": 6.2}, {"pair": "Sc5–Sc5", "distance_Å": 3.13, "neighbours": 4, "J_meV": 14.0}, {"pair": "Sc5–Sc5", "distance_Å": 4.43, "neighbours": 2, "J_meV": -12.0}, {"pair": "Sc5–Sc5", "distance_Å": 4.43, "neighbours": 3, "J_meV": 4.1}, {"pair": "Sc2–Sc5", "distance_Å": 3.14, "neighbours": 8, "J_meV": 15.1}, {"pair": "Sc3–Sc5", "distance_Å": 3.15, "neighbours": 4, "J_meV": 13.1}, {"pair": "Sc2–Sc3", "distance_Å": 4.46, "neighbours": 2, "J_meV": -11.8}]}, "structure": {"cell": {"a": 4.431, "c": 17.7}, "sites": [["Sc", "1a", 0, 0, 0], ["Sc", "1b", 0, 0, 0.5], ["Sc", "2g", 0, 0, 0.2481], ["Sc", "4i", 0, 0.5, 0.1236], ["Sc", "4i", 0, 0.5, 0.3745], ["Zn", "1c", 0.5, 0.5, 0], ["Al", "1d", 0.5, 0.5, 0.5], ["Al", "2h", 0.5, 0.5, 0.2481]], "relaxed_in": "r²SCAN", "starting_structure": "a calculated one from the Alexandria database"}, "ground_state": {"method": "r²SCAN", "program": "dft", "energy_above_hull_meV_per_atom": 55, "magnetic_order": "ferromagnetic", "kind_of_order_is_decided_in_this_method": false}, "notes_on_the_results": {"notes": ["In this calculation it is a metal. The moment on Sc1 (0.32 μB) counts as induced, and not as a spin. Induced moments are by Hirshfeld's partitioning.", "All of one atom's couplings add up to: Sc2 +96.7, Sc3 +88.7, Sc4 +56.7, Sc5 +84.6 meV. The model fades them out between 12 and 24 Å, and each sum is of the faded ones, though the chief couplings are given whole.", "In the model this order is stable against every small turn, so no spiral, canting or other order lies lower.", "Moments this small change their size as they turn, which the model leaves out, so the temperatures may be wrong by a factor of two or more. Couplings that oppose this order cancel 53% of those that favour it. The Monte Carlo's figure is sensitive to errors in that share.", "The magnons are from linear spin-wave theory without anisotropy, and the stiffness D of ħω = Dq² is 460 meV Å². That is an exchange stiffness A of 3.4 pJ/m. But the long waves depend too much on distant couplings for that to be given as a value. The higher magnons would be broadened by the electrons' spin flips. The model holds these small moments at a fixed size, so its magnons may be far off.", "The response is on a k-mesh of 363 points, with a smearing of 0.1 eV.", "A metal's distant couplings converge slowly. In our test on 142 metals of up to 16 atoms, by the force theorem, a k-mesh 1.5 times as fine, with the couplings faded out by 36 Å, changed the mean-field temperature by a median 1%. It changed those stiffnesses and magnon speeds that we would give as values by a median 3%, and one in ten by over 14%, and it reversed the order's stability against small turns in 9 of the metals.", "The remaining notes are on the crystal's structure and ground state.", "The magnetic order is undecided, since the lowest states are too close to rank with confidence."]}, "run_times": {"this_property": ["r²SCAN single point (16 atoms, 50 k-points, spin-polarised, light settings): 14 s on 4 vCPUs (AMD EPYC).", "r²SCAN single point with exchange couplings (16 atoms, 363 k-points, spin-polarised): 40 min on 16 vCPUs (Intel Xeon).", "UppASD, classical Heisenberg Monte Carlo temperature scan with the model's ground state and spin waves (11 spins and 10,111 couplings per cell, supercells of some thousands of spins): 13 min on 4 vCPUs (Intel Xeon).", "Together these used 11 vCPU-hours."]}}